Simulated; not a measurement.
{"formula": "Ba8Zn", "space_group": "Fmmm", "property": "electric field gradients and quadrupole couplings", "method": {"name": "r²SCAN", "program": "dft", "known_error": "In our tests on 74 crystals, none a known magnet or with a U, 83 quadrupole couplings lay typically 10% from the measured ones, but small ones can be far off, and in four salts with nearly degenerate d orbitals Fe's Mössbauer splittings were mostly 1.6 to 3 times too large."}, "notes": ["The gradients are for atoms at rest. Vzz is the tensor's principal value of largest size. A coupling is the size of eQVzz/h, for the isotope's tabulated quadrupole moment Q (Stone, IAEA, INDC(NDS)-0833, 2021). A site's number counts its element's sites in the structure's order."], "caution": "Some of these results are doubtful; see the notes after them.", "values": {"sites": {"Ba1": {"Vzz_1e21_V_per_m2": -5.44, "asymmetry": 0.33, "isotope": "137Ba", "quadrupole_coupling_size_MHz": 31.0, "highest_NQR_line_MHz": 15.8}, "Ba2": {"Vzz_1e21_V_per_m2": 2.93, "asymmetry": 0.09, "isotope": "137Ba", "quadrupole_coupling_size_MHz": 16.7, "highest_NQR_line_MHz": 8.38}, "Ba3": {"Vzz_1e21_V_per_m2": -6.77, "asymmetry": 0.58, "isotope": "137Ba", "quadrupole_coupling_size_MHz": 38.6, "highest_NQR_line_MHz": 20.4}, "Zn": {"Vzz_1e21_V_per_m2": -2.78, "asymmetry": 0.32, "Vzz_axis": "along a", "isotope": "67Zn", "quadrupole_coupling_size_MHz": 8.2, "highest_NQR_line_MHz": 2.41}}}, "structure": {"cell": {"a": 6.799, "b": 15.119, "c": 21.026}, "sites": [["Ba", "8h", 0, 0.374, 0], ["Ba", "8i", 0, 0, 0.3137], ["Ba", "16m", 0, 0.1516, 0.1286], ["Zn", "4a", 0, 0, 0]], "relaxed_in": "r²SCAN", "starting_structure": "a calculated one from the Alexandria database"}, "ground_state": {"method": "r²SCAN", "program": "dft", "energy_above_hull_meV_per_atom": 83, "magnetic_order": "ferromagnetic", "kind_of_order_is_decided_in_this_method": false}, "notes_on_the_results": {"notes": ["The run for the nuclei lost most of the crystal's weak moments, so its values aren't those of the magnetic state.", "At Ba1, Ba2 and Ba3, a coarser mesh of k-points may change the gradient by up to a quarter, or by 0.04 × 10²¹ V/m² where it is small.", "The remaining notes are on the crystal's structure and ground state.", "The crystal's relaxation began in space group I4/mmm with 9 atoms in the primitive cell, and didn't keep that symmetry.", "Started from a learned potential's guess instead, DFT relaxes the crystal into another form, with space group I4/mmm and 58.11 Å³ per atom, which is 9 meV per atom lower, and which the energy above the hull doesn't count.", "The magnetic order is undecided, since a rougher run with opposed spins, which are slight within the atomic spheres, ended near or below parallel spins and wasn't followed up. DFT often gives a metal weak moments that the real one lacks, so this one's may not be real."]}, "run_times": {"this_property": ["r²SCAN single point with electric field gradients, 2 runs (18 atoms, spin-polarised): 6.2 min (225 k-points) and 12 min (96 k-points) on 16 vCPUs."]}}